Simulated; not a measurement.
{"material": "Au on GaP(110)", "family": "semiconductors under one contact", "design": {"semiconductor": "GaP", "face": "(110)", "contact": "Au"}, "name": "Au on GaP(110)", "semiconductor": "GaP", "semiconductor_face": "(110)", "contact": "Au", "contact_structure": "fcc", "contact_space_group": "Fm-3m", "spin": "none, so any magnetic order is left out", "terminating_element": null, "segregated_element": null, "method": "Periodic cells of alternating semiconductor and contact, each with two interfaces and its own orientation of the contact, which takes the strain. The learned potential PET-MAD chose each cell's endings and arrangement. Our DFT code then relaxed all but the semiconductor's middle in r²SCAN (PAW, 480 eV). A barrier joins r²SCAN's Fermi level to the bulk's HSE06 band edges through the electrostatic potential in that middle, with spin–orbit coupling in the valence edge. It and the interface energy are means of the cell's two interfaces. The interface energy is against the bulk semiconductor and the strained contact, whose strain energy is the learned potential's, at the chemical potentials given, which are in the middle of any range that is left free, and against the pure element for any added atoms. That with no reservoir has each cell at the potentials that favour it least, of those that the two crystals allow. A relaxation has settled once its forces are under 0.12 eV/Å and the next step promises under 0.03 eV, or once they are under 0.35 eV/Å and two steps have gained under 0.03 eV.", "check_against_measurements": {"summary": "The calculated electron barriers were compared with 84 published values, for cleanly laid metals and a few silicides on 16 semiconductors, and their difference between two semiconductors under one contact was 0.42 eV off (root mean square), or 0.38 eV without two partly finished cases. Diamond, SiC, GaN and ZnO were then set aside, as their barriers had been 0.6 to 1.2 eV off in separate checks of changing the contact, and on the other eleven it was 0.30 eV off, against 0.58 eV for predicting none, with barriers that were 0.16 eV too low on average, and nearly 0.4 eV on ZnS, ZnTe and CdTe. The difference between two contacts on one III–V crystal was worse than predicting none, and so was that between two nitrides or other such compounds on Si or Ge. On Ge, counting a later comparison, six of the seven contacts that were calculated under 0.35 eV measure 0.49 to 0.60. The ordered alloys, InAs, GaSb, AlSb, AlP, BP, BAs, BeTe, CdSe, the polar faces of CdS, compound contacts on any of these but Si and Ge, hole barriers, interface energies and the effect of changing the face are unchecked.", "properties": {"electron barrier": {"bar": "missed, with an error in a change of 0.42 eV, against a bar of 0.40 and 1.50 for predicting no change, once two partly finished cases are counted", "least_change_taken_as_resolved": "0.45 eV"}}, "failed": {"a barrier's change between two contacts on one III–V crystal": "an error in a change of 0.22 eV, against a bar of 0.40 and 0.17 for predicting no change", "a barrier's change between two nitrides or other such compounds on Si or Ge": "an error in a change of 0.36 eV, against a bar of 0.40 and 0.26 for predicting no change"}}, "notes": ["every interface is clean and at 0 K; the search lets the outer 3 to 4 Å of each crystal mix, which for a reactive metal can take up most or all of the contact, as that may be only 11 Å thick", "the search is short and can miss the lowest arrangement, and the barriers have no image lowering or band bending", "the k-mesh is shifted to leave out the zone's centre, so states at a band's very edge aren't sampled; a negative barrier means that the Fermi level lies in the band, and its size is rough", "VASP supplied the band edges' small steps from the k-mesh to the true extrema, and the spin–orbit shift"], "caution": "Some of these results are doubtful; see the notes after them.", "electron_barrier_eV": 1.46, "hole_barrier_eV": 0.78, "hse06_band_gap_eV": 2.23, "interface_energy_J_per_m2": 0.67, "interface_energy_with_no_reservoir_J_per_m2": 0.85, "values_are": "means over the cells", "cells_without_a_result": 0, "barrier_standard_error_eV": 0.07, "barrier_standard_error_is": "from the 0.14 eV by which such a contact's cells usually scatter", "chemical_potentials_against_the_elements_eV": {"Ga": -0.53, "P": -0.53, "Au": 0.0}, "cells": [{"contact_face": "(111)", "contact_strains_percent": [5.2, -1.4], "area_angstrom2": 84.0, "formula": "Au65Ga52P52", "electron_barrier_eV": 1.43, "hole_barrier_eV": 0.81, "interface_energy_J_per_m2": 0.76, "k_mesh": [4, 4, 1], "largest_force_eV_per_angstrom": 0.062, "relaxation_settled": true, "thickest_mixed_layer_angstrom": 0.0, "contact_atoms": 65, "contact_atoms_over_3.6_angstrom_from_the_semiconductors": 44, "structure_from_the_learned_potential": {"lattice_angstrom": [[7.707, 0.0, 0.0], [0.0, 10.9, 0.0], [1.163, -1.901, 39.359]], "species": ["Au", "Au", "Au", "Au", "Au", "Au", "Au", "Au", "Au", "Au", "Au", "Au", "Au", "Au", "Au", "Au", "Au", "Au", "Au", "Au", "Au", "Au", "Ga", "Ga", "Ga", "P", "P", "P", "P", "Ga", "P", "P", "P", "Ga", "Ga", "P", "Ga", "Ga", "Ga", "Ga", "Ga", "Ga", "P", "P", "P", "P", "Ga", "P", "Ga", "P", "Ga", "P", "Ga", "P", "Ga", "P", "Ga", "P", "Ga", "P", "Ga", "P", "Ga", "P", "Ga", "P", "Ga", "P", "Ga", "P", "Ga", "P", "Ga", "P", "Ga", "P", "Ga", "P", "Ga", "P", "Ga", "P", "Ga", "P", "Ga", "P", "Ga", "P", "Ga", "P", "Ga", "P", "Ga", "P", "Ga", "P", "Ga", "P", "Ga", "P", "Ga", "P", "P", "P", "P", "P", "Ga", "Ga", "Ga", "Ga", "Ga", "Ga", "P", "Ga", "Ga", "P", "P", "P", "Ga", "P", "P", "Ga", "P", "Ga", "Ga", "P", "Au", "Au", "Au", "Au", "Au", "Au", "Au", "Au", "Au", "Au", "Au", "Au", "Au", "Au", "Au", "Au", "Au", "Au", "Au", "Au", "Au", "Au", "Au", "Au", "Au", "Au", "Au", "Au", "Au", "Au", "Au", "Au", "Au", "Au", "Au", "Au", "Au", "Au", "Au", "Au", "Au", "Au", "Au"], "cartesian_positions_angstrom": [[0.124, 6.904, -16.297], [2.994, 7.968, -16.24], [1.461, 2.109, -16.249], [7.081, 4.046, -16.254], [5.025, 5.933, -16.238], [5.743, 9.014, -16.217], [4.294, 3.014, -16.204], [3.672, 11.07, -16.151], [2.252, 5.038, -16.173], [6.478, 0.939, -16.161], [0.938, 10.014, -16.12], [6.054, 2.638, -14.034], [7.49, 8.437, -14.083], [0.988, 3.942, -13.941], [2.785, 9.602, -13.944], [4.821, 7.511, -13.907], [4.017, 4.737, -13.852], [2.372, 1.522, -13.734], [2.023, 6.771, -13.719], [7.553, 0.286, -13.451], [6.922, 5.921, -13.03], [4.81, 0.529, -12.927], [1.923, 8.238, -11.619], [5.87, 8.144, -11.59], [1.948, 2.747, -11.544], [0.02, 9.643, -11.59], [7.627, 4.076, -11.585], [3.95, 9.588, -11.597], [3.86, 4.088, -11.568], [5.71, 2.658, -11.456], [1.952, 6.843, -9.689], [5.814, 6.824, -9.63], [1.906, 1.36, -9.634], [3.883, 5.487, -9.679], [0.033, 5.469, -9.649], [5.774, 1.333, -9.543], [3.833, 10.906, -9.609], [7.698, 10.902, -9.596], [1.927, 8.163, -7.719], [5.78, 8.178, -7.704], [1.941, 2.737, -7.712], [5.79, 2.757, -7.682], [3.858, 4.114, -7.73], [0.022, 4.101, -7.711], [3.843, 9.526, -7.696], [7.714, 9.523, -7.689], [0.006, 0.007, -5.779], [5.781, 6.812, -5.778], [0.004, 5.454, -5.78], [5.784, 1.369, -5.774], [3.857, 0.003, -5.78], [1.93, 6.81, -5.783], [3.855, 5.451, -5.785], [1.933, 1.369, -5.785], [1.927, 2.725, -3.854], [0.0, 9.538, -3.854], [1.927, 8.175, -3.854], [0.0, 4.088, -3.854], [5.781, 2.725, -3.854], [3.854, 9.538, -3.854], [5.781, 8.175, -3.854], [3.854, 4.088, -3.854], [3.854, 5.45, -1.927], [1.927, 1.362, -1.927], [3.854, 0.0, -1.927], [1.927, 6.812, -1.927], [0.0, 5.45, -1.927], [5.781, 1.362, -1.927], [0.0, 0.0, -1.927], [5.781, 6.812, -1.927], [5.781, 8.175, 0.0], [3.854, 4.088, 0.0], [5.781, 2.725, 0.0], [3.854, 9.538, 0.0], [1.927, 8.175, 0.0], [0.0, 4.088, 0.0], [1.927, 2.725, 0.0], [0.0, 9.538, 0.0], [0.0, 0.0, 1.927], [5.781, 6.812, 1.927], [0.0, 5.45, 1.927], [5.781, 1.362, 1.927], [3.854, 0.0, 1.927], [1.927, 6.812, 1.927], [3.854, 5.45, 1.927], [1.927, 1.362, 1.927], [1.927, 2.725, 3.854], [0.0, 9.538, 3.854], [1.927, 8.175, 3.854], [0.0, 4.088, 3.854], [5.781, 2.725, 3.854], [3.854, 9.538, 3.854], [5.781, 8.175, 3.854], [3.854, 4.088, 3.854], [3.85, 5.446, 5.788], [1.926, 1.367, 5.784], [3.849, -0.002, 5.786], [1.925, 6.804, 5.778], [-0.004, 5.452, 5.788], [5.777, 1.364, 5.772], [-0.0, 0.003, 5.777], [5.773, 6.808, 5.778], [-0.004, 9.503, 7.676], [3.837, 9.516, 7.704], [0.002, 4.112, 7.726], [3.848, 4.104, 7.726], [5.783, 2.753, 7.678], [1.919, 2.744, 7.708], [5.77, 8.156, 7.719], [1.921, 8.148, 7.718], [-0.001, 10.898, 9.56], [3.802, 10.935, 9.588], [5.771, 1.315, 9.532], [3.856, 5.459, 9.688], [-0.001, 5.434, 9.71], [1.886, 1.376, 9.622], [5.787, 6.8, 9.656], [1.93, 6.815, 9.682], [5.738, 2.689, 11.395], [-0.005, 9.596, 11.533], [3.824, 4.02, 11.55], [5.777, 8.213, 11.534], [3.912, 9.663, 11.582], [1.878, 2.704, 11.583], [1.931, 8.224, 11.583], [7.664, 4.076, 11.65], [4.768, 0.498, 13.075], [7.629, 0.241, 13.344], [7.378, 5.332, 13.662], [2.299, 6.625, 13.616], [5.109, 7.272, 13.773], [4.127, 4.574, 13.827], [2.266, 1.641, 13.808], [0.03, 8.249, 13.834], [2.89, 9.464, 13.908], [6.24, 2.605, 13.9], [0.418, 2.078, 15.942], [1.217, 5.036, 16.026], [5.273, 1.036, 16.01], [7.417, 10.067, 16.066], [3.24, 3.068, 16.065], [4.706, 9.047, 16.097], [6.798, 6.976, 16.106], [1.837, 8.104, 16.131], [3.92, 6.11, 16.134], [6.037, 4.168, 16.128], [2.515, 11.024, 16.171], [7.033, 0.793, 18.404], [4.264, 10.696, 18.462], [1.418, 9.693, 18.491], [0.04, 3.745, 18.376], [4.935, 2.763, 18.413], [2.122, 1.79, 18.417], [0.76, 6.734, 18.465], [5.652, 5.765, 18.474], [2.829, 4.746, 18.439], [6.357, 8.706, 18.443], [3.543, 7.738, 18.48], [6.615, 2.442, 20.736], [3.827, 1.46, 20.772], [1.004, 0.466, 20.756], [7.314, 5.392, 20.772], [4.496, 4.421, 20.772], [1.717, 3.419, 20.767], [0.345, 8.383, 20.836], [5.248, 7.435, 20.818], [2.444, 6.431, 20.813], [5.943, 10.372, 20.82], [3.125, 9.402, 20.824]]}, "structure_relaxed_in_r2scan": {"lattice_angstrom": [[7.707, 0.0, 0.0], [0.0, 10.9, 0.0], [1.152, -1.875, 39.255]], "species": ["Au", "Au", "Au", "Au", "Au", "Au", "Au", "Au", "Au", "Au", "Au", "Au", "Au", "Au", "Au", "Au", "Au", "Au", "Au", "Au", "Au", "Au", "Ga", "Ga", "Ga", "P", "P", "P", "P", "Ga", "P", "P", "P", "Ga", "Ga", "P", "Ga", "Ga", "Ga", "Ga", "Ga", "Ga", "P", "P", "P", "P", "Ga", "P", "Ga", "P", "Ga", "P", "Ga", "P", "Ga", "P", "Ga", "P", "Ga", "P", "Ga", "P", "Ga", "P", "Ga", "P", "Ga", "P", "Ga", "P", "Ga", "P", "Ga", "P", "Ga", "P", "Ga", "P", "Ga", "P", "Ga", "P", "Ga", "P", "Ga", "P", "Ga", "P", "Ga", "P", "Ga", "P", "Ga", "P", "Ga", "P", "Ga", "P", "Ga", "P", "Ga", "P", "P", "P", "P", "P", "Ga", "Ga", "Ga", "Ga", "Ga", "Ga", "P", "Ga", "Ga", "P", "P", "P", "Ga", "P", "P", "Ga", "P", "Ga", "Ga", "P", "Au", "Au", "Au", "Au", "Au", "Au", "Au", "Au", "Au", "Au", "Au", "Au", "Au", "Au", "Au", "Au", "Au", "Au", "Au", "Au", "Au", "Au", "Au", "Au", "Au", "Au", "Au", "Au", "Au", "Au", "Au", "Au", "Au", "Au", "Au", "Au", "Au", "Au", "Au", "Au", "Au", "Au", "Au"], "cartesian_positions_angstrom": [[0.117, 6.87, -16.283], [3.016, 7.918, -16.222], [1.482, 2.111, -16.249], [7.082, 4.025, -16.232], [5.034, 5.906, -16.248], [5.745, 9.018, -16.21], [4.304, 3.035, -16.226], [3.727, 11.123, -16.119], [2.248, 5.044, -16.174], [6.53, 0.916, -16.17], [1.009, 10.042, -16.085], [6.003, 2.615, -14.062], [7.521, 8.464, -14.109], [1.006, 3.92, -13.949], [2.888, 9.57, -13.973], [4.867, 7.486, -13.92], [4.029, 4.741, -13.86], [2.268, 1.437, -13.702], [2.021, 6.759, -13.714], [7.449, 0.269, -13.429], [6.952, 5.927, -13.047], [4.75, 0.535, -12.864], [1.899, 8.242, -11.616], [5.85, 8.131, -11.601], [1.918, 2.77, -11.572], [-0.016, 9.625, -11.592], [7.614, 4.106, -11.563], [3.925, 9.552, -11.569], [3.848, 4.093, -11.581], [5.717, 2.668, -11.501], [1.939, 6.84, -9.69], [5.8, 6.827, -9.634], [1.901, 1.373, -9.654], [3.871, 5.485, -9.684], [0.018, 5.468, -9.63], [5.767, 1.348, -9.566], [3.826, 10.915, -9.611], [7.692, 10.915, -9.609], [1.924, 8.171, -7.724], [5.772, 8.185, -7.709], [1.936, 2.738, -7.721], [5.783, 2.754, -7.688], [3.854, 4.112, -7.738], [0.012, 4.1, -7.705], [3.84, 9.535, -7.7], [7.707, 9.531, -7.703], [0.003, 0.005, -5.781], [5.778, 6.813, -5.783], [0.002, 5.455, -5.778], [5.78, 1.367, -5.776], [3.851, 0.005, -5.778], [1.928, 6.813, -5.788], [3.852, 5.449, -5.789], [1.929, 1.37, -5.789], [1.927, 2.725, -3.854], [0.0, 9.538, -3.854], [1.927, 8.175, -3.854], [0.0, 4.088, -3.854], [5.781, 2.725, -3.854], [3.854, 9.538, -3.854], [5.781, 8.175, -3.854], [3.854, 4.088, -3.854], [3.854, 5.45, -1.927], [1.927, 1.362, -1.927], [3.854, 0.0, -1.927], [1.927, 6.812, -1.927], [0.0, 5.45, -1.927], [5.781, 1.362, -1.927], [0.0, 0.0, -1.927], [5.781, 6.812, -1.927], [5.781, 8.175, 0.0], [3.854, 4.088, 0.0], [5.781, 2.725, 0.0], [3.854, 9.538, 0.0], [1.927, 8.175, 0.0], [0.0, 4.088, 0.0], [1.927, 2.725, 0.0], [0.0, 9.538, 0.0], [0.0, 0.0, 1.927], [5.781, 6.812, 1.927], [0.0, 5.45, 1.927], [5.781, 1.362, 1.927], [3.854, 0.0, 1.927], [1.927, 6.812, 1.927], [3.854, 5.45, 1.927], [1.927, 1.362, 1.927], [1.927, 2.725, 3.854], [0.0, 9.538, 3.854], [1.927, 8.175, 3.854], [0.0, 4.088, 3.854], [5.781, 2.725, 3.854], [3.854, 9.538, 3.854], [5.781, 8.175, 3.854], [3.854, 4.088, 3.854], [3.851, 5.445, 5.791], [1.924, 1.37, 5.793], [3.848, -0.002, 5.786], [1.926, 6.806, 5.784], [-0.004, 5.452, 5.789], [5.778, 1.364, 5.779], [-0.0, 0.0, 5.78], [5.774, 6.811, 5.79], [-0.003, 9.509, 7.69], [3.838, 9.523, 7.712], [0.001, 4.113, 7.732], [3.851, 4.104, 7.737], [5.783, 2.752, 7.691], [1.921, 2.745, 7.723], [5.769, 8.162, 7.735], [1.923, 8.152, 7.727], [0.004, 10.909, 9.571], [3.804, 10.94, 9.596], [5.773, 1.329, 9.561], [3.857, 5.45, 9.699], [-0.008, 5.437, 9.708], [1.89, 1.393, 9.655], [5.781, 6.807, 9.684], [1.931, 6.808, 9.688], [5.721, 2.675, 11.461], [0.009, 9.574, 11.53], [3.806, 4.017, 11.568], [5.784, 8.222, 11.566], [3.908, 9.647, 11.577], [1.848, 2.708, 11.644], [1.956, 8.233, 11.576], [7.64, 4.083, 11.646], [4.751, 0.511, 13.053], [7.597, 0.226, 13.316], [7.394, 5.33, 13.657], [2.3, 6.636, 13.613], [5.137, 7.252, 13.802], [4.124, 4.588, 13.841], [2.219, 1.608, 13.838], [0.042, 8.242, 13.845], [2.948, 9.452, 13.943], [6.251, 2.565, 13.952], [0.415, 2.117, 16.01], [1.201, 5.019, 16.024], [5.246, 1.022, 16.054], [7.423, 10.091, 16.047], [3.253, 3.055, 16.06], [4.737, 9.024, 16.1], [6.806, 6.975, 16.122], [1.831, 8.104, 16.13], [3.88, 6.119, 16.152], [6.016, 4.19, 16.129], [2.51, 11.01, 16.191], [7.024, 0.791, 18.383], [4.26, 10.687, 18.446], [1.412, 9.682, 18.472], [0.031, 3.766, 18.366], [4.93, 2.773, 18.393], [2.116, 1.795, 18.39], [0.767, 6.735, 18.434], [5.635, 5.788, 18.457], [2.81, 4.746, 18.415], [6.368, 8.709, 18.416], [3.541, 7.754, 18.46], [6.618, 2.452, 20.662], [3.822, 1.465, 20.707], [1.002, 0.466, 20.689], [7.322, 5.414, 20.718], [4.491, 4.434, 20.697], [1.715, 3.413, 20.705], [0.351, 8.369, 20.782], [5.233, 7.454, 20.772], [2.441, 6.446, 20.778], [5.954, 10.371, 20.748], [3.138, 9.411, 20.772]]}}, {"contact_face": "(311)", "contact_strains_percent": [4.1, -4.6], "area_angstrom2": 84.0, "formula": "Au60Ga60P55", "electron_barrier_eV": 1.51, "hole_barrier_eV": 0.73, "interface_energy_J_per_m2": 0.75, "k_mesh": [4, 2, 1], "largest_force_eV_per_angstrom": 0.047, "relaxation_settled": true, "thickest_mixed_layer_angstrom": 2.2, "contact_atoms": 60, "contact_atoms_over_3.6_angstrom_from_the_semiconductors": 32, "structure_from_the_learned_potential": {"lattice_angstrom": [[3.854, 5.45, 0.0], [-11.561, 5.45, 0.0], [-2.542, 4.822, 41.016]], "species": ["Au", "Au", "Au", "Au", "Au", "Au", "Au", "Au", "Au", "Au", "Au", "Ga", "Au", "Au", "Au", "Au", "P", "Au", "Ga", "P", "P", "Ga", "Ga", "Ga", "Ga", "Ga", "P", "P", "Ga", "P", "P", "P", "P", "P", "P", "Ga", "Ga", "Ga", "Ga", "Ga", "Ga", "Ga", "Ga", "P", "P", "P", "P", "Ga", "P", "Ga", "P", "Ga", "P", "Ga", "P", "Ga", "P", "Ga", "P", "Ga", "P", "Ga", "P", "Ga", "P", "Ga", "P", "Ga", "P", "Ga", "P", "Ga", "P", "Ga", "P", "Ga", "P", "Ga", "P", "Ga", "P", "Ga", "P", "Ga", "P", "Ga", "P", "Ga", "P", "Ga", "P", "Ga", "P", "Ga", "P", "Ga", "P", "Ga", "P", "Ga", "P", "Ga", "P", "P", "P", "P", "P", "Ga", "Ga", "Ga", "Ga", "Ga", "Ga", "Ga", "Ga", "P", "P", "P", "P", "P", "P", "P", "P", "Ga", "Ga", "Ga", "Ga", "Au", "Ga", "Ga", "Ga", "Au", "Au", "Au", "Au", "Au", "Au", "Au", "Ga", "Au", "Au", "Au", "Au", "Au", "Au", "Au", "Au", "Au", "Au", "Au", "Au", "Au", "Au", "Au", "Au", "Au", "Au", "Au", "Au", "Au", "Au", "Au", "Au", "Au", "Au", "Au", "Au", "Au", "Au", "Au", "Au", "Au", "Au", "Au", "Au"], "cartesian_positions_angstrom": [[-7.155, 7.491, -17.464], [-2.077, 7.443, -17.32], [-6.338, 4.836, -17.291], [-0.79, 1.954, -17.066], [-7.46, 10.271, -17.208], [-1.366, 4.725, -17.06], [0.273, 6.82, -15.951], [-4.757, 6.973, -15.939], [-9.664, 7.398, -15.798], [-8.66, 4.648, -15.876], [-3.8, 4.215, -15.728], [-0.149, 3.484, -15.104], [2.18, 4.758, -15.263], [-6.414, 3.314, -14.94], [-7.0, 8.667, -14.926], [-1.664, 1.82, -13.913], [-5.895, 6.891, -13.59], [-0.057, 5.518, -13.549], [-3.837, 5.542, -13.573], [-9.637, 6.705, -13.506], [-1.957, 6.989, -13.494], [-7.678, 5.313, -13.513], [-7.647, 10.744, -13.427], [-1.869, 2.823, -11.628], [-9.671, 8.152, -11.575], [-5.771, 8.162, -11.557], [-3.846, 4.142, -11.618], [0.053, 4.164, -11.586], [-1.902, 8.199, -11.498], [-7.704, 4.067, -11.515], [-7.736, 9.489, -11.471], [-1.913, 1.416, -9.691], [-9.649, 6.805, -9.629], [-5.778, 6.795, -9.632], [-1.896, 6.815, -9.6], [-3.828, 5.464, -9.656], [0.039, 5.475, -9.64], [-7.719, 5.453, -9.622], [-7.728, 10.916, -9.602], [-1.913, 2.746, -7.734], [-5.778, 8.176, -7.715], [-9.635, 8.178, -7.707], [-1.915, 8.183, -7.694], [-3.844, 4.098, -7.717], [0.017, 4.105, -7.708], [-7.706, 4.086, -7.694], [-7.71, 9.538, -7.688], [-7.706, 5.452, -5.778], [-5.778, 6.813, -5.78], [-3.848, 5.452, -5.786], [-1.921, 6.814, -5.771], [-0.001, 0.005, -5.774], [-9.633, 6.812, -5.778], [0.009, 5.457, -5.781], [-1.922, 1.376, -5.794], [-5.781, 8.175, -3.854], [-7.708, 4.088, -3.854], [-5.781, 2.725, -3.854], [-3.854, 4.088, -3.854], [1.927, 2.725, -3.854], [-7.708, 9.538, -3.854], [-1.927, 2.725, -3.854], [0.0, 4.088, -3.854], [-7.708, 5.45, -1.927], [-5.781, 6.812, -1.927], [-3.854, 5.45, -1.927], [-1.927, 6.812, -1.927], [0.0, 0.0, -1.927], [-9.634, 6.812, -1.927], [0.0, 5.45, -1.927], [-1.927, 1.362, -1.927], [-5.781, 8.175, 0.0], [-7.708, 4.088, 0.0], [-1.927, 8.175, 0.0], [-3.854, 4.088, 0.0], [1.927, 2.725, 0.0], [-7.708, 9.538, 0.0], [-1.927, 2.725, 0.0], [0.0, 4.088, 0.0], [-7.708, 5.45, 1.927], [-5.781, 6.812, 1.927], [-3.854, 5.45, 1.927], [-1.927, 6.812, 1.927], [0.0, 0.0, 1.927], [-9.634, 6.812, 1.927], [0.0, 5.45, 1.927], [-1.927, 1.362, 1.927], [-5.781, 8.175, 3.854], [-7.708, 4.088, 3.854], [-5.781, 2.725, 3.854], [-3.854, 4.088, 3.854], [1.927, 2.725, 3.854], [-7.708, 9.538, 3.854], [-1.927, 2.725, 3.854], [0.0, 4.088, 3.854], [-7.709, 5.457, 5.775], [-5.782, 6.818, 5.782], [-3.853, 5.456, 5.768], [-1.927, 6.813, 5.78], [-0.005, 0.003, 5.778], [-9.639, 6.816, 5.789], [-0.006, 5.443, 5.789], [-1.933, 1.358, 5.782], [-3.857, 4.089, 7.671], [-7.706, 4.088, 7.686], [-7.714, 9.536, 7.696], [-0.016, 4.08, 7.719], [-5.782, 8.182, 7.719], [-1.922, 8.177, 7.716], [-1.942, 2.717, 7.719], [-9.644, 8.177, 7.732], [-3.85, 5.454, 9.586], [-7.698, 5.45, 9.604], [-7.721, 10.911, 9.609], [-0.031, 5.448, 9.648], [-5.778, 6.816, 9.644], [-1.94, 6.826, 9.655], [-1.95, 1.341, 9.652], [-9.636, 6.8, 9.664], [-3.854, 4.125, 11.501], [-7.695, 4.092, 11.522], [-7.715, 9.503, 11.5], [-0.039, 4.033, 11.55], [-5.759, 8.156, 11.596], [-1.885, 8.182, 11.602], [-1.989, 2.708, 11.585], [-9.655, 8.128, 11.634], [-3.836, 5.682, 13.251], [-7.821, 5.589, 13.348], [-7.834, 10.814, 13.424], [-0.025, 5.15, 13.632], [-1.468, 7.218, 13.868], [-2.042, 1.535, 13.82], [-6.114, 7.309, 13.912], [-9.869, 7.034, 13.9], [2.025, 4.184, 14.946], [-3.36, 3.639, 15.103], [-4.743, 9.481, 15.151], [-3.827, 6.946, 15.385], [-0.586, 3.341, 15.5], [0.027, 0.601, 16.03], [-7.27, 8.626, 16.164], [-5.95, 3.222, 16.274], [-6.735, 5.876, 16.239], [-1.451, 5.86, 16.293], [-9.862, 7.936, 17.285], [-4.142, 5.179, 17.458], [1.065, 5.216, 17.425], [-3.465, 2.433, 17.54], [-4.861, 7.882, 17.6], [-9.281, 5.222, 17.604], [-0.888, 1.741, 18.498], [-1.634, 4.41, 18.699], [-2.342, 7.112, 18.858], [-6.794, 4.406, 18.813], [-7.456, 7.15, 18.774], [-8.043, 9.886, 18.633], [0.873, 3.663, 19.91], [0.199, 6.404, 19.953], [-4.342, 3.656, 20.1], [-4.986, 6.373, 20.104], [-5.614, 9.104, 20.12], [-10.092, 6.409, 20.018], [2.709, 5.638, 21.114], [-1.762, 2.923, 21.11], [-2.526, 5.609, 21.351], [-3.131, 8.342, 21.382], [-7.592, 5.61, 21.309], [-8.227, 8.368, 21.224], [0.651, 2.215, 22.536], [0.064, 4.922, 22.422], [-0.667, 7.607, 22.613], [-5.126, 4.838, 22.713], [-5.796, 7.627, 22.677], [-6.417, 10.368, 22.595]]}, "structure_relaxed_in_r2scan": {"lattice_angstrom": [[3.854, 5.45, 0.0], [-11.561, 5.45, 0.0], [-2.616, 4.776, 40.974]], "species": ["Au", "Au", "Au", "Au", "Au", "Au", "Au", "Au", "Au", "Au", "Au", "Ga", "Au", "Au", "Au", "Au", "P", "Au", "Ga", "P", "P", "Ga", "Ga", "Ga", "Ga", "Ga", "P", "P", "Ga", "P", "P", "P", "P", "P", "P", "Ga", "Ga", "Ga", "Ga", "Ga", "Ga", "Ga", "Ga", "P", "P", "P", "P", "Ga", "P", "Ga", "P", "Ga", "P", "Ga", "P", "Ga", "P", "Ga", "P", "Ga", "P", "Ga", "P", "Ga", "P", "Ga", "P", "Ga", "P", "Ga", "P", "Ga", "P", "Ga", "P", "Ga", "P", "Ga", "P", "Ga", "P", "Ga", "P", "Ga", "P", "Ga", "P", "Ga", "P", "Ga", "P", "Ga", "P", "Ga", "P", "Ga", "P", "Ga", "P", "Ga", "P", "Ga", "P", "P", "P", "P", "P", "Ga", "Ga", "Ga", "Ga", "Ga", "Ga", "Ga", "Ga", "P", "P", "P", "P", "P", "P", "P", "P", "Ga", "Ga", "Ga", "Ga", "Au", "Ga", "Ga", "Ga", "Au", "Au", "Au", "Au", "Au", "Au", "Au", "Ga", "Au", "Au", "Au", "Au", "Au", "Au", "Au", "Au", "Au", "Au", "Au", "Au", "Au", "Au", "Au", "Au", "Au", "Au", "Au", "Au", "Au", "Au", "Au", "Au", "Au", "Au", "Au", "Au", "Au", "Au", "Au", "Au", "Au", "Au", "Au", "Au"], "cartesian_positions_angstrom": [[-7.156, 7.479, -17.47], [-2.065, 7.436, -17.298], [-6.307, 4.813, -17.298], [-0.763, 1.961, -17.092], [-7.429, 10.28, -17.198], [-1.382, 4.685, -17.085], [0.272, 6.722, -15.978], [-4.76, 6.934, -15.973], [-9.671, 7.417, -15.79], [-8.662, 4.698, -15.895], [-3.825, 4.148, -15.709], [-0.183, 3.493, -15.084], [2.207, 4.725, -15.236], [-6.514, 3.32, -14.896], [-6.988, 8.655, -14.917], [-1.702, 1.805, -13.899], [-5.892, 6.889, -13.601], [-0.089, 5.513, -13.518], [-3.845, 5.51, -13.585], [-9.637, 6.729, -13.491], [-1.983, 6.979, -13.512], [-7.679, 5.329, -13.552], [-7.661, 10.782, -13.417], [-1.864, 2.811, -11.613], [-9.663, 8.171, -11.576], [-5.778, 8.172, -11.574], [-3.85, 4.126, -11.622], [0.048, 4.158, -11.557], [-1.91, 8.191, -11.517], [-7.713, 4.079, -11.535], [-7.736, 9.509, -11.463], [-1.914, 1.418, -9.674], [-9.646, 6.813, -9.637], [-5.78, 6.801, -9.652], [-1.904, 6.818, -9.613], [-3.835, 5.459, -9.663], [0.039, 5.484, -9.626], [-7.724, 5.455, -9.63], [-7.727, 10.921, -9.589], [-1.916, 2.751, -7.726], [-5.779, 8.173, -7.719], [-9.637, 8.177, -7.708], [-1.919, 8.183, -7.698], [-3.847, 4.103, -7.724], [0.016, 4.109, -7.706], [-7.706, 4.089, -7.707], [-7.709, 9.538, -7.688], [-7.708, 5.449, -5.78], [-5.78, 6.815, -5.786], [-3.85, 5.452, -5.785], [-1.921, 6.817, -5.776], [-0.002, 0.003, -5.771], [-9.634, 6.814, -5.781], [0.009, 5.458, -5.776], [-1.921, 1.378, -5.793], [-5.781, 8.175, -3.854], [-7.708, 4.088, -3.854], [-5.781, 2.725, -3.854], [-3.854, 4.088, -3.854], [1.927, 2.725, -3.854], [-7.708, 9.538, -3.854], [-1.927, 2.725, -3.854], [0.0, 4.088, -3.854], [-7.708, 5.45, -1.927], [-5.781, 6.812, -1.927], [-3.854, 5.45, -1.927], [-1.927, 6.812, -1.927], [0.0, 0.0, -1.927], [-9.634, 6.812, -1.927], [0.0, 5.45, -1.927], [-1.927, 1.362, -1.927], [-5.781, 8.175, 0.0], [-7.708, 4.088, 0.0], [-1.927, 8.175, 0.0], [-3.854, 4.088, 0.0], [1.927, 2.725, 0.0], [-7.708, 9.538, 0.0], [-1.927, 2.725, 0.0], [0.0, 4.088, 0.0], [-7.708, 5.45, 1.927], [-5.781, 6.812, 1.927], [-3.854, 5.45, 1.927], [-1.927, 6.812, 1.927], [0.0, 0.0, 1.927], [-9.634, 6.812, 1.927], [0.0, 5.45, 1.927], [-1.927, 1.362, 1.927], [-5.781, 8.175, 3.854], [-7.708, 4.088, 3.854], [-5.781, 2.725, 3.854], [-3.854, 4.088, 3.854], [1.927, 2.725, 3.854], [-7.708, 9.538, 3.854], [-1.927, 2.725, 3.854], [0.0, 4.088, 3.854], [-7.709, 5.453, 5.774], [-5.781, 6.817, 5.786], [-3.853, 5.454, 5.769], [-1.925, 6.815, 5.785], [-0.003, 0.001, 5.776], [-9.636, 6.817, 5.79], [-0.004, 5.442, 5.787], [-1.931, 1.36, 5.788], [-3.849, 4.091, 7.685], [-7.704, 4.086, 7.693], [-7.714, 9.54, 7.701], [-0.01, 4.079, 7.721], [-5.786, 8.183, 7.716], [-1.92, 8.177, 7.718], [-1.936, 2.713, 7.728], [-9.641, 8.173, 7.729], [-3.85, 5.465, 9.59], [-7.698, 5.446, 9.605], [-7.713, 10.909, 9.614], [-0.022, 5.438, 9.649], [-5.779, 6.82, 9.643], [-1.929, 6.829, 9.656], [-1.947, 1.343, 9.667], [-9.632, 6.802, 9.659], [-3.849, 4.131, 11.507], [-7.691, 4.102, 11.544], [-7.707, 9.506, 11.513], [-0.029, 4.023, 11.554], [-5.752, 8.156, 11.602], [-1.886, 8.186, 11.609], [-1.986, 2.711, 11.608], [-9.632, 8.122, 11.636], [-3.802, 5.731, 13.217], [-7.808, 5.617, 13.354], [-7.81, 10.802, 13.448], [-0.004, 5.14, 13.625], [-1.443, 7.227, 13.885], [-2.056, 1.544, 13.836], [-6.064, 7.303, 13.938], [-9.833, 7.038, 13.9], [2.03, 4.228, 14.976], [-3.348, 3.687, 15.094], [-4.708, 9.506, 15.177], [-3.797, 6.969, 15.41], [-0.585, 3.382, 15.523], [0.05, 0.627, 16.016], [-7.24, 8.666, 16.163], [-5.904, 3.253, 16.318], [-6.769, 5.909, 16.275], [-1.42, 5.91, 16.334], [-9.839, 7.953, 17.261], [-4.133, 5.2, 17.428], [1.048, 5.212, 17.47], [-3.425, 2.451, 17.538], [-4.882, 7.893, 17.621], [-9.295, 5.224, 17.618], [-0.866, 1.741, 18.452], [-1.635, 4.421, 18.718], [-2.381, 7.11, 18.861], [-6.82, 4.399, 18.809], [-7.467, 7.151, 18.768], [-8.047, 9.891, 18.616], [0.864, 3.649, 19.904], [0.176, 6.404, 19.941], [-4.366, 3.649, 20.068], [-5.023, 6.35, 20.08], [-5.637, 9.098, 20.13], [-10.093, 6.408, 20.01], [2.697, 5.626, 21.075], [-1.782, 2.892, 21.068], [-2.573, 5.588, 21.315], [-3.153, 8.333, 21.344], [-7.61, 5.591, 21.298], [-8.241, 8.356, 21.197], [0.603, 2.18, 22.51], [0.012, 4.885, 22.369], [-0.708, 7.575, 22.564], [-5.148, 4.803, 22.674], [-5.858, 7.573, 22.648], [-6.454, 10.331, 22.577]]}}, {"contact_face": "(100)", "contact_strains_percent": [4.5, -1.5], "area_angstrom2": 105.0, "formula": "Au83Ga67P65", "electron_barrier_eV": 1.45, "hole_barrier_eV": 0.79, "interface_energy_J_per_m2": 0.8, "k_mesh": [4, 2, 1], "largest_force_eV_per_angstrom": 0.046, "relaxation_settled": true, "thickest_mixed_layer_angstrom": 1.0, "contact_atoms": 83, "contact_atoms_over_3.6_angstrom_from_the_semiconductors": 56, "structure_from_the_learned_potential": {"lattice_angstrom": [[-7.707, 5.45, 0.0], [-3.854, -10.9, 0.0], [0.756, -5.438, 40.024]], "species": ["Au", "Au", "Au", "Au", "Au", "Au", "Au", "Au", "Au", "Au", "Au", "Au", "Au", "Au", "Au", "Au", "Au", "Au", "Au", "Au", "Au", "Au", "Au", "Au", "Ga", "P", "Ga", "P", "Ga", "P", "Ga", "Ga", "P", "Ga", "P", "P", "P", "P", "Ga", "P", "P", "Ga", "Ga", "Ga", "Ga", "Ga", "Ga", "Ga", "Ga", "Ga", "P", "P", "P", "P", "P", "Ga", "P", "Ga", "P", "Ga", "P", "Ga", "P", "Ga", "P", "Ga", "P", "Ga", "P", "Ga", "P", "Ga", "P", "Ga", "P", "Ga", "P", "Ga", "P", "Ga", "P", "Ga", "P", "Ga", "P", "Ga", "P", "Ga", "P", "Ga", "P", "Ga", "P", "Ga", "P", "Ga", "P", "Ga", "P", "Ga", "P", "Ga", "P", "Ga", "P", "Ga", "P", "Ga", "P", "Ga", "P", "Ga", "P", "Ga", "P", "Ga", "P", "Ga", "P", "Ga", "P", "Ga", "P", "Ga", "P", "P", "P", "P", "P", "P", "Ga", "Ga", "Ga", "Ga", "Ga", "Ga", "Ga", "Ga", "P", "Ga", "P", "Ga", "P", "P", "P", "Ga", "P", "P", "Ga", "P", "Ga", "P", "Ga", "P", "Ga", "Au", "Au", "Au", "Au", "Au", "Au", "Ga", "Au", "Au", "Au", "Au", "Au", "Au", "Au", "Au", "Au", "Au", "Au", "Au", "Au", "Au", "Au", "Au", "Au", "Au", "Au", "Au", "Au", "Au", "Au", "Au", "Au", "Au", "Au", "Au", "Au", "Au", "Au", "Au", "Au", "Au", "Au", "Au", "Au", "Au", "Au", "Au", "Au", "Au", "Au", "Au", "Au", "Au", "Au", "Au", "Au", "Au", "Au", "Au", "Au"], "cartesian_positions_angstrom": [[-6.427, -3.613, -16.044], [-3.432, -4.443, -16.004], [-10.279, -5.273, -15.979], [-4.461, 1.891, -15.958], [-7.353, -6.216, -15.959], [-2.6, -1.658, -15.909], [-7.382, 2.889, -15.883], [-4.544, -7.036, -15.887], [-9.461, -2.523, -15.865], [-1.597, 0.989, -15.865], [-5.444, -0.787, -15.868], [-8.302, 0.117, -15.806], [-7.312, -1.977, -14.054], [-5.363, 3.896, -14.031], [-6.523, -8.141, -13.959], [-4.627, -2.941, -13.982], [-1.736, -3.254, -13.867], [-6.108, 1.166, -13.733], [-0.518, -0.543, -13.773], [-3.847, -8.692, -13.71], [-3.484, 0.028, -13.664], [-9.062, -4.206, -13.549], [-3.509, -5.552, -13.473], [-6.45, -4.956, -13.225], [-8.354, 0.161, -13.072], [-7.644, -6.674, -11.763], [-5.854, 2.689, -11.67], [-3.842, -1.259, -11.657], [-5.745, -2.703, -11.622], [-7.728, 4.116, -11.569], [-9.67, -2.843, -11.493], [-5.711, -8.075, -11.515], [-3.758, -6.785, -11.497], [-1.95, -2.619, -11.392], [-7.776, -1.42, -11.406], [-1.925, 1.366, -9.671], [-5.767, -4.072, -9.668], [-5.748, 1.41, -9.67], [-7.684, -5.464, -9.681], [-9.629, -4.153, -9.573], [-1.925, -4.089, -9.578], [-3.858, 0.015, -9.668], [-7.718, 5.445, -9.639], [-3.838, -5.436, -9.582], [-7.677, 0.061, -9.561], [-5.766, -2.719, -7.723], [-5.776, -8.189, -7.719], [-9.622, -2.724, -7.695], [-5.772, 2.751, -7.72], [-1.927, -2.708, -7.674], [-7.685, -6.814, -7.731], [-3.851, -1.343, -7.722], [-7.712, 4.091, -7.701], [-7.692, -1.356, -7.683], [-3.852, -6.826, -7.685], [-3.855, 0.005, -5.782], [-5.775, -4.084, -5.79], [-7.697, -5.452, -5.791], [-5.776, 1.375, -5.792], [0.006, 0.004, -5.778], [-1.928, -4.09, -5.769], [-3.854, -5.45, -5.772], [-5.778, -9.541, -5.784], [-7.699, 0.012, -5.765], [-9.625, -4.091, -5.773], [-5.781, -8.175, -3.854], [-3.854, -1.362, -3.854], [-5.781, -2.725, -3.854], [-7.708, -6.812, -3.854], [-9.634, -2.725, -3.854], [-7.708, 4.088, -3.854], [-1.927, -2.725, -3.854], [-3.854, -6.812, -3.854], [-5.781, 2.725, -3.854], [-7.708, -1.362, -3.854], [-3.854, -5.45, -1.927], [-5.781, -9.538, -1.927], [-3.854, 0.0, -1.927], [-5.781, -4.088, -1.927], [-7.708, 0.0, -1.927], [-9.634, -4.088, -1.927], [-3.854, -10.9, -1.927], [-1.927, -4.088, -1.927], [-7.708, -5.45, -1.927], [-5.781, 1.362, -1.927], [-1.927, -2.725, 0.0], [-3.854, -6.812, 0.0], [-5.781, -8.175, 0.0], [-3.854, -1.362, 0.0], [-5.781, 2.725, 0.0], [-7.708, -1.362, 0.0], [-9.634, -2.725, 0.0], [-7.708, 4.088, 0.0], [-5.781, -2.725, 0.0], [-7.708, -6.812, 0.0], [-3.854, -10.9, 1.927], [-1.927, -4.088, 1.927], [-3.854, -5.45, 1.927], [-5.781, -9.538, 1.927], [-7.708, -5.45, 1.927], [-5.781, 1.362, 1.927], [-7.708, 0.0, 1.927], [-9.634, -4.088, 1.927], [-3.854, 0.0, 1.927], [-5.781, -4.088, 1.927], [-9.634, -2.725, 3.854], [-7.708, 4.088, 3.854], [-1.927, -2.725, 3.854], [-3.854, -6.812, 3.854], [-5.781, -2.725, 3.854], [-7.708, -6.812, 3.854], [-5.781, 2.725, 3.854], [-7.708, -1.362, 3.854], [-5.781, -8.175, 3.854], [-3.854, -1.362, 3.854], [-7.708, -0.002, 5.778], [-9.639, -4.09, 5.782], [-3.861, -10.893, 5.775], [-1.929, -4.098, 5.766], [-3.858, 0.004, 5.78], [-5.782, -4.094, 5.782], [-7.711, -5.452, 5.798], [-5.784, 1.362, 5.77], [-3.856, -5.457, 5.792], [-5.788, -9.53, 5.787], [-7.712, -1.386, 7.684], [-7.717, 4.089, 7.685], [-3.86, -1.371, 7.692], [-3.859, -6.817, 7.725], [-7.721, -6.806, 7.739], [-1.937, -2.719, 7.673], [-5.786, 2.732, 7.692], [-5.794, -8.168, 7.726], [-9.638, -2.734, 7.72], [-5.785, -2.745, 7.724], [-7.72, 0.016, 9.572], [-7.712, 5.475, 9.598], [-3.833, -0.017, 9.63], [-5.774, 1.302, 9.562], [-3.872, -5.439, 9.656], [-1.942, -4.077, 9.594], [-7.732, -5.47, 9.714], [-1.923, 1.382, 9.656], [-9.642, -4.089, 9.658], [-5.817, -4.106, 9.667], [-5.82, 2.655, 11.442], [-7.65, 4.132, 11.504], [-7.75, -1.297, 11.549], [-1.883, -2.66, 11.489], [-3.862, -1.374, 11.552], [-9.653, -2.688, 11.559], [-7.731, -6.92, 11.621], [-5.786, -2.74, 11.602], [-3.858, -6.73, 11.665], [-5.752, -8.198, 11.648], [-8.558, 0.732, 12.784], [-3.569, -5.154, 13.458], [-2.07, 1.007, 13.489], [-4.458, -0.287, 13.542], [-7.182, 5.337, 13.494], [-6.016, -3.994, 13.761], [-8.574, -6.333, 13.767], [-8.791, -3.689, 13.79], [-6.22, 1.92, 13.835], [-7.162, -1.254, 14.0], [-3.763, -8.135, 14.003], [-1.913, -2.641, 14.088], [-4.581, 2.919, 15.797], [-9.502, -1.661, 15.856], [-3.836, -3.533, 15.822], [-7.481, -5.313, 15.873], [-2.759, -0.703, 15.837], [-4.713, -6.199, 15.888], [-8.444, 0.962, 15.88], [-7.572, 3.73, 15.874], [-5.622, 0.145, 15.989], [-5.677, -8.848, 16.009], [-10.521, -4.433, 16.003], [-6.599, -2.632, 16.203], [-6.638, -7.106, 18.005], [-3.717, -8.012, 18.01], [-8.594, -3.518, 18.027], [-3.736, 1.078, 17.926], [-0.853, 0.109, 17.964], [-9.508, -6.229, 17.949], [-4.597, -1.695, 17.985], [-1.804, -2.616, 17.888], [-6.607, 1.977, 17.969], [-5.606, -4.448, 18.031], [-2.739, -5.314, 17.927], [-7.614, -0.747, 18.016], [-5.672, -8.953, 20.014], [-10.473, -4.416, 20.031], [-7.575, -5.312, 20.036], [-2.751, -0.778, 19.986], [-7.589, 3.763, 19.993], [-4.708, 2.865, 20.004], [-3.692, -3.519, 20.014], [-8.553, 1.057, 20.008], [-5.643, 0.138, 19.994], [-4.69, -6.227, 20.044], [-9.51, -1.678, 20.044], [-6.608, -2.582, 20.01], [-0.83, 0.113, 22.013], [-9.487, -6.228, 22.05], [-6.649, -7.124, 22.077], [-1.784, -2.617, 22.055], [-6.653, 1.975, 22.065], [-3.769, 1.056, 22.041], [-2.772, -5.33, 22.072], [-7.589, -0.754, 22.054], [-4.686, -1.695, 22.023], [-3.73, -8.037, 22.044], [-8.482, -3.494, 22.086], [-5.658, -4.403, 22.092]]}, "structure_relaxed_in_r2scan": {"lattice_angstrom": [[-7.707, 5.45, 0.0], [-3.854, -10.9, 0.0], [0.823, -5.375, 39.991]], "species": ["Au", "Au", "Au", "Au", "Au", "Au", "Au", "Au", "Au", "Au", "Au", "Au", "Au", "Au", "Au", "Au", "Au", "Au", "Au", "Au", "Au", "Au", "Au", "Au", "Ga", "P", "Ga", "P", "Ga", "P", "Ga", "Ga", "P", "Ga", "P", "P", "P", "P", "Ga", "P", "P", "Ga", "Ga", "Ga", "Ga", "Ga", "Ga", "Ga", "Ga", "Ga", "P", "P", "P", "P", "P", "Ga", "P", "Ga", "P", "Ga", "P", "Ga", "P", "Ga", "P", "Ga", "P", "Ga", "P", "Ga", "P", "Ga", "P", "Ga", "P", "Ga", "P", "Ga", "P", "Ga", "P", "Ga", "P", "Ga", "P", "Ga", "P", "Ga", "P", "Ga", "P", "Ga", "P", "Ga", "P", "Ga", "P", "Ga", "P", "Ga", "P", "Ga", "P", "Ga", "P", "Ga", "P", "Ga", "P", "Ga", "P", "Ga", "P", "Ga", "P", "Ga", "P", "Ga", "P", "Ga", "P", "Ga", "P", "Ga", "P", "P", "P", "P", "P", "P", "Ga", "Ga", "Ga", "Ga", "Ga", "Ga", "Ga", "Ga", "P", "Ga", "P", "Ga", "P", "P", "P", "Ga", "P", "P", "Ga", "P", "Ga", "P", "Ga", "P", "Ga", "Au", "Au", "Au", "Au", "Au", "Au", "Ga", "Au", "Au", "Au", "Au", "Au", "Au", "Au", "Au", "Au", "Au", "Au", "Au", "Au", "Au", "Au", "Au", "Au", "Au", "Au", "Au", "Au", "Au", "Au", "Au", "Au", "Au", "Au", "Au", "Au", "Au", "Au", "Au", "Au", "Au", "Au", "Au", "Au", "Au", "Au", "Au", "Au", "Au", "Au", "Au", "Au", "Au", "Au", "Au", "Au", "Au", "Au", "Au", "Au"], "cartesian_positions_angstrom": [[-6.503, -3.67, -16.087], [-3.507, -4.546, -16.05], [-10.291, -5.324, -16.057], [-4.566, 1.934, -16.127], [-7.314, -6.305, -16.01], [-2.648, -1.815, -15.959], [-7.441, 2.858, -15.855], [-4.6, -7.166, -15.954], [-9.542, -2.524, -15.927], [-1.599, 0.836, -15.871], [-5.458, -0.77, -15.84], [-8.299, 0.094, -15.822], [-7.413, -2.001, -14.124], [-5.287, 4.046, -14.045], [-6.739, -8.451, -13.997], [-4.729, -3.008, -14.021], [-1.904, -3.56, -13.868], [-5.569, 1.262, -13.606], [-0.316, -0.579, -13.764], [-4.074, -8.676, -13.634], [-3.262, -0.358, -13.664], [-9.274, -4.098, -13.578], [-3.85, -5.684, -13.567], [-6.664, -4.861, -13.153], [-7.815, 0.421, -13.113], [-7.644, -6.635, -11.683], [-5.782, 2.758, -11.584], [-3.81, -1.364, -11.584], [-5.783, -2.706, -11.617], [-7.72, 4.078, -11.556], [-9.654, -2.705, -11.522], [-5.774, -8.092, -11.572], [-3.831, -6.768, -11.502], [-1.897, -2.749, -11.477], [-7.732, -1.328, -11.483], [-1.929, 1.378, -9.694], [-5.775, -4.048, -9.652], [-5.727, 1.403, -9.633], [-7.698, -5.417, -9.634], [-9.63, -4.083, -9.616], [-1.908, -4.101, -9.576], [-3.837, 0.004, -9.654], [-7.707, 5.475, -9.668], [-3.853, -5.407, -9.585], [-7.66, 0.052, -9.556], [-5.761, -2.71, -7.706], [-5.78, -8.176, -7.735], [-9.627, -2.708, -7.7], [-5.768, 2.753, -7.704], [-1.917, -2.7, -7.687], [-7.694, -6.798, -7.72], [-3.843, -1.345, -7.711], [-7.702, 4.109, -7.724], [-7.688, -1.358, -7.678], [-3.857, -6.812, -7.697], [-3.849, 0.008, -5.779], [-5.774, -4.083, -5.783], [-7.699, -5.445, -5.782], [-5.774, 1.375, -5.783], [0.004, 0.004, -5.784], [-1.923, -4.084, -5.775], [-3.852, -5.447, -5.773], [-5.777, -9.531, -5.793], [-7.699, 0.013, -5.764], [-9.629, -4.084, -5.78], [-5.781, -8.175, -3.854], [-3.854, -1.362, -3.854], [-5.781, -2.725, -3.854], [-7.708, -6.812, -3.854], [-9.634, -2.725, -3.854], [-7.708, 4.088, -3.854], [-1.927, -2.725, -3.854], [-3.854, -6.812, -3.854], [-5.781, 2.725, -3.854], [-7.708, -1.362, -3.854], [-3.854, -5.45, -1.927], [-5.781, -9.538, -1.927], [-3.854, 0.0, -1.927], [-5.781, -4.088, -1.927], [-7.708, 0.0, -1.927], [-9.634, -4.088, -1.927], [-3.854, -10.9, -1.927], [-1.927, -4.088, -1.927], [-7.708, -5.45, -1.927], [-5.781, 1.362, -1.927], [-1.927, -2.725, 0.0], [-3.854, -6.812, 0.0], [-5.781, -8.175, 0.0], [-3.854, -1.362, 0.0], [-5.781, 2.725, 0.0], [-7.708, -1.362, 0.0], [-9.634, -2.725, 0.0], [-7.708, 4.088, 0.0], [-5.781, -2.725, 0.0], [-7.708, -6.812, 0.0], [-3.854, -10.9, 1.927], [-1.927, -4.088, 1.927], [-3.854, -5.45, 1.927], [-5.781, -9.538, 1.927], [-7.708, -5.45, 1.927], [-5.781, 1.362, 1.927], [-7.708, 0.0, 1.927], [-9.634, -4.088, 1.927], [-3.854, 0.0, 1.927], [-5.781, -4.088, 1.927], [-9.634, -2.725, 3.854], [-7.708, 4.088, 3.854], [-1.927, -2.725, 3.854], [-3.854, -6.812, 3.854], [-5.781, -2.725, 3.854], [-7.708, -6.812, 3.854], [-5.781, 2.725, 3.854], [-7.708, -1.362, 3.854], [-5.781, -8.175, 3.854], [-3.854, -1.362, 3.854], [-7.707, 0.0, 5.776], [-9.638, -4.085, 5.789], [-3.858, -10.893, 5.776], [-1.929, -4.094, 5.769], [-3.858, 0.004, 5.782], [-5.781, -4.091, 5.787], [-7.712, -5.452, 5.798], [-5.784, 1.366, 5.778], [-3.855, -5.457, 5.792], [-5.786, -9.528, 5.791], [-7.714, -1.378, 7.691], [-7.714, 4.095, 7.695], [-3.86, -1.361, 7.708], [-3.854, -6.81, 7.736], [-7.719, -6.804, 7.744], [-1.936, -2.71, 7.674], [-5.787, 2.734, 7.704], [-5.79, -8.163, 7.729], [-9.636, -2.729, 7.727], [-5.785, -2.736, 7.725], [-7.731, 0.014, 9.585], [-7.712, 5.485, 9.605], [-3.833, -0.002, 9.643], [-5.784, 1.31, 9.588], [-3.855, -5.423, 9.658], [-1.935, -4.05, 9.602], [-7.729, -5.477, 9.718], [-1.922, 1.393, 9.663], [-9.635, -4.086, 9.673], [-5.811, -4.111, 9.657], [-5.842, 2.637, 11.494], [-7.649, 4.15, 11.513], [-7.741, -1.315, 11.551], [-1.88, -2.65, 11.524], [-3.872, -1.382, 11.551], [-9.647, -2.677, 11.565], [-7.738, -6.933, 11.618], [-5.787, -2.763, 11.6], [-3.848, -6.739, 11.656], [-5.735, -8.197, 11.662], [-8.598, 0.717, 12.756], [-3.594, -5.165, 13.458], [-2.072, 1.005, 13.476], [-4.398, -0.395, 13.604], [-7.159, 5.378, 13.476], [-6.009, -3.95, 13.777], [-8.514, -6.29, 13.759], [-8.803, -3.673, 13.825], [-6.218, 1.822, 13.828], [-7.221, -1.227, 14.038], [-3.782, -8.132, 14.027], [-1.973, -2.682, 14.117], [-4.61, 2.928, 15.78], [-9.53, -1.657, 15.87], [-3.865, -3.553, 15.869], [-7.448, -5.32, 15.884], [-2.711, -0.704, 15.858], [-4.692, -6.224, 15.916], [-8.437, 0.946, 15.889], [-7.573, 3.726, 15.822], [-5.591, 0.123, 16.018], [-5.716, -8.844, 16.006], [-10.556, -4.426, 16.015], [-6.598, -2.634, 16.218], [-6.637, -7.105, 17.991], [-3.733, -8.012, 18.008], [-8.616, -3.522, 17.998], [-3.719, 1.076, 17.918], [-0.848, 0.089, 17.936], [-9.51, -6.234, 17.908], [-4.574, -1.7, 17.988], [-1.797, -2.631, 17.869], [-6.619, 1.981, 17.928], [-5.598, -4.452, 18.038], [-2.738, -5.32, 17.926], [-7.629, -0.748, 18.002], [-5.664, -8.948, 19.976], [-10.479, -4.42, 19.99], [-7.568, -5.317, 19.986], [-2.733, -0.769, 19.953], [-7.579, 3.758, 19.951], [-4.707, 2.868, 19.954], [-3.673, -3.525, 20.004], [-8.55, 1.048, 19.973], [-5.653, 0.167, 19.945], [-4.684, -6.218, 20.039], [-9.512, -1.703, 20.02], [-6.623, -2.57, 19.953], [-0.813, 0.116, 21.954], [-9.464, -6.22, 21.959], [-6.62, -7.101, 22.054], [-1.75, -2.626, 21.975], [-6.647, 1.968, 22.009], [-3.749, 1.086, 21.977], [-2.741, -5.346, 22.041], [-7.583, -0.778, 22.005], [-4.7, -1.648, 21.91], [-3.742, -8.03, 22.003], [-8.46, -3.526, 22.031], [-5.673, -4.377, 22.024]]}}, {"contact_face": "(110)", "contact_strains_percent": [-6.6, -6.6], "area_angstrom2": 42.0, "formula": "Au30Ga28P24", "electron_barrier_eV": 1.44, "hole_barrier_eV": 0.8, "interface_energy_J_per_m2": 0.36, "k_mesh": [4, 4, 1], "largest_force_eV_per_angstrom": 0.063, "relaxation_settled": true, "thickest_mixed_layer_angstrom": 0.0, "contact_atoms": 30, "contact_atoms_over_3.6_angstrom_from_the_semiconductors": 16, "structure_from_the_learned_potential": {"lattice_angstrom": [[3.854, 5.45, 0.0], [-3.854, 5.45, 0.0], [-0.02, -1.401, 38.362]], "species": ["Au", "Au", "Au", "Au", "Au", "Au", "Au", "Au", "Au", "Au", "Au", "Ga", "Ga", "Ga", "Ga", "P", "P", "P", "P", "Ga", "Ga", "Ga", "Ga", "P", "P", "Ga", "P", "Ga", "P", "Ga", "P", "Ga", "P", "Ga", "P", "Ga", "P", "Ga", "P", "Ga", "P", "Ga", "P", "Ga", "P", "Ga", "P", "Ga", "P", "Ga", "P", "Ga", "P", "P", "P", "Ga", "Ga", "P", "Ga", "Ga", "P", "Ga", "Ga", "Au", "Au", "Au", "Au", "Au", "Au", "Au", "Au", "Au", "Au", "Au", "Au", "Au", "Au", "Au", "Au", "Au", "Au", "Au"], "cartesian_positions_angstrom": [[1.954, 5.462, -17.632], [-1.974, 5.458, -17.612], [-1.934, 8.18, -17.608], [1.915, 8.184, -17.596], [0.0, 6.635, -16.0], [-0.043, 9.482, -15.906], [-0.006, 1.596, -15.901], [1.279, 4.114, -15.051], [-1.393, 4.105, -14.985], [-1.864, 7.054, -13.868], [1.914, 6.969, -13.856], [0.08, 10.77, -13.658], [-0.01, 5.477, -13.242], [1.918, 8.138, -11.636], [-1.897, 8.166, -11.627], [0.019, 9.571, -11.6], [0.004, 4.049, -11.42], [-1.908, 6.829, -9.658], [1.926, 6.819, -9.656], [0.012, 10.929, -9.66], [0.007, 5.459, -9.554], [1.93, 8.18, -7.717], [-1.917, 8.184, -7.717], [0.008, 9.551, -7.729], [0.005, 4.084, -7.661], [0.005, 0.002, -5.789], [-1.922, 6.817, -5.784], [0.004, 5.459, -5.76], [1.929, 6.815, -5.783], [1.927, 2.725, -3.854], [0.0, 9.538, -3.854], [-1.927, 2.725, -3.854], [0.0, 4.088, -3.854], [0.0, 0.0, -1.927], [-1.927, 6.812, -1.927], [0.0, 5.45, -1.927], [1.927, 6.812, -1.927], [-1.927, 8.175, 0.0], [0.0, 9.538, 0.0], [-1.927, 2.725, 0.0], [0.0, 4.088, 0.0], [0.0, 0.0, 1.927], [-1.927, 6.812, 1.927], [0.0, 5.45, 1.927], [1.927, 6.812, 1.927], [1.927, 2.725, 3.854], [0.0, 9.538, 3.854], [-1.927, 2.725, 3.854], [0.0, 4.088, 3.854], [0.004, -0.002, 5.792], [-1.93, 6.822, 5.797], [-0.011, 5.446, 5.792], [1.922, 6.792, 5.739], [-0.022, 4.082, 7.728], [0.008, 9.536, 7.728], [1.919, 8.165, 7.629], [-1.932, 8.191, 7.73], [1.913, 6.751, 9.492], [0.01, 10.867, 9.702], [-0.031, 5.401, 9.709], [-1.933, 6.828, 9.668], [1.903, 8.181, 11.309], [-1.901, 8.025, 11.732], [-0.046, 4.243, 11.932], [0.035, 9.74, 11.936], [0.533, 6.813, 13.066], [-0.651, 1.359, 13.109], [1.905, 4.28, 13.966], [-1.977, 6.722, 13.972], [-1.945, 3.87, 14.069], [-0.03, 5.421, 15.652], [-0.023, 10.869, 15.669], [-0.065, 8.148, 15.691], [0.011, 2.698, 15.708], [1.899, 4.068, 17.388], [1.894, 6.784, 17.33], [-1.954, 4.044, 17.383], [-1.949, 6.779, 17.37], [-0.029, 5.411, 19.044], [-0.024, 8.139, 19.067], [-0.026, 10.886, 19.037], [-0.033, 2.695, 19.101]]}, "structure_relaxed_in_r2scan": {"lattice_angstrom": [[3.854, 5.45, 0.0], [-3.854, 5.45, 0.0], [-0.029, -1.367, 38.296]], "species": ["Au", "Au", "Au", "Au", "Au", "Au", "Au", "Au", "Au", "Au", "Au", "Ga", "Ga", "Ga", "Ga", "P", "P", "P", "P", "Ga", "Ga", "Ga", "Ga", "P", "P", "Ga", "P", "Ga", "P", "Ga", "P", "Ga", "P", "Ga", "P", "Ga", "P", "Ga", "P", "Ga", "P", "Ga", "P", "Ga", "P", "Ga", "P", "Ga", "P", "Ga", "P", "Ga", "P", "P", "P", "Ga", "Ga", "P", "Ga", "Ga", "P", "Ga", "Ga", "Au", "Au", "Au", "Au", "Au", "Au", "Au", "Au", "Au", "Au", "Au", "Au", "Au", "Au", "Au", "Au", "Au", "Au", "Au"], "cartesian_positions_angstrom": [[1.958, 5.456, -17.641], [-1.964, 5.448, -17.631], [-1.94, 8.168, -17.597], [1.936, 8.174, -17.578], [0.005, 6.658, -15.984], [-0.053, 9.47, -15.851], [-0.002, 1.491, -15.922], [1.245, 4.111, -15.113], [-1.378, 4.148, -15.052], [-1.906, 7.055, -13.859], [1.947, 7.005, -13.841], [0.053, 10.768, -13.637], [0.003, 5.529, -13.261], [1.914, 8.128, -11.616], [-1.899, 8.14, -11.617], [0.012, 9.557, -11.606], [0.005, 4.053, -11.467], [-1.91, 6.824, -9.64], [1.926, 6.819, -9.637], [0.009, 10.921, -9.658], [0.006, 5.452, -9.571], [1.928, 8.18, -7.712], [-1.918, 8.181, -7.712], [0.006, 9.551, -7.73], [0.005, 4.086, -7.673], [0.003, -0.002, -5.787], [-1.923, 6.819, -5.784], [0.003, 5.454, -5.764], [1.929, 6.818, -5.784], [1.927, 2.725, -3.854], [0.0, 9.538, -3.854], [-1.927, 2.725, -3.854], [0.0, 4.088, -3.854], [0.0, 0.0, -1.927], [-1.927, 6.812, -1.927], [0.0, 5.45, -1.927], [1.927, 6.812, -1.927], [-1.927, 8.175, 0.0], [0.0, 9.538, 0.0], [-1.927, 2.725, 0.0], [0.0, 4.088, 0.0], [0.0, 0.0, 1.927], [-1.927, 6.812, 1.927], [0.0, 5.45, 1.927], [1.927, 6.812, 1.927], [1.927, 2.725, 3.854], [0.0, 9.538, 3.854], [-1.927, 2.725, 3.854], [0.0, 4.088, 3.854], [0.003, -0.005, 5.786], [-1.929, 6.819, 5.798], [-0.008, 5.443, 5.785], [1.924, 6.797, 5.752], [-0.015, 4.078, 7.706], [0.005, 9.533, 7.711], [1.921, 8.16, 7.652], [-1.93, 8.181, 7.733], [1.915, 6.748, 9.542], [0.013, 10.836, 9.698], [-0.028, 5.368, 9.698], [-1.929, 6.806, 9.68], [1.915, 8.211, 11.337], [-1.909, 8.012, 11.709], [-0.007, 4.244, 11.925], [0.001, 9.728, 11.934], [0.548, 6.831, 13.138], [-0.676, 1.364, 13.177], [1.908, 4.198, 14.002], [-1.982, 6.729, 13.944], [-1.942, 3.92, 14.058], [-0.02, 5.428, 15.654], [-0.034, 10.877, 15.679], [-0.046, 8.154, 15.716], [-0.004, 2.705, 15.73], [1.896, 4.077, 17.352], [1.892, 6.794, 17.318], [-1.948, 4.056, 17.344], [-1.946, 6.789, 17.349], [-0.028, 5.428, 19.052], [-0.024, 8.147, 19.023], [-0.027, 10.903, 19.015], [-0.033, 2.708, 19.056]]}}], "notes_on_the_results": {"notes": ["in 1 of its 4 cells the two crystals have mixed, so the interface isn't abrupt: the barrier there is that of the mixed layer found, and not of the contact's own crystal and face, and the interface energy includes the heat of that reaction, as far as this thin cell and short search let it go", "the search could add or remove atoms at the chemical potentials given, as if from a reservoir, and the interface energy includes what that gained; had the two crystals been their only source, with pure elements left over, the same cells would give 0.85 J/m², or less if those elements reacted in turn"]}, "run_times": ["structure search with the learned potential PET-MAD, 8 runs (82 to 215 atoms): 330 to 1,158 s each on 16 vCPUs (AMD EPYC, Intel Xeon).", "r²SCAN relaxation in our DFT code, 3 runs (82 to 175 atoms): 54 to 272 s each on 16 vCPUs (AMD EPYC, Intel Xeon).", "r²SCAN single point in our DFT code (169 atoms): 1,504 s on 60 vCPUs (Intel Xeon).", "r²SCAN single point in our DFT code, 2 runs (82 to 175 atoms): 100 to 220 s each on 16 vCPUs (AMD EPYC).", "r²SCAN relaxation in our DFT code (215 atoms): 491 s on 60 vCPUs (Intel Xeon).", "r²SCAN single point in our DFT code (215 atoms): 312 s on 60 vCPUs (Intel Xeon)."]}